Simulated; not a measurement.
{"title": "Diffusion of Sn through Mo₃Al, by Mo vacancies", "series": ["Guests in Mo₃Al, on the Mo site", "Sn in intermetallic compounds, on a host atom's site"], "method": "Plane-wave PAW DFT in our DFT code, in a neutral periodic cell of the ideal crystal, of fixed size, at 0 K, with no zero-point energy or spin–orbit coupling. The learned potentials PET-MAD-S 1.6 and PET-OMat-S 1.0 proposed starting structures, and give none of the values. r²SCAN relaxed them with quicker settings: a 2×2×2 k-mesh, a smearing of 0.2 eV, coarser grids, larger cores for a host's late metals, and plane waves that fade out around 390 eV. r²SCAN's energies are single points at those structures, on a 5×5×5 mesh (interpolated from a coarser one) with that cutoff at 450 eV and a search for lower electronic and magnetic states, and are extrapolated from a smearing of 0.1 eV to none. PBEsol, RPBE and optB86b-vdW gave single points on the coarse mesh, with spin only where r²SCAN has moments and with those structures stretched to each one's own lattice, and take r²SCAN's correction for the mesh.", "search": "As the barrier was high, each potential led a search of its own. In the one that is kept, the potential found 14 forms and tried 75 paths between them. Over both, r²SCAN made 26 relaxations, screened the saddles that could matter by single points, and made 12 climbing-image elastic bands, from bent starts. No saddle's vibrations were calculated. The search allows one vacancy, within 4.7 Å of the guest, and at most one host atom on a wrong site, so it leaves out clusters of vacancies. This is diffusion through the perfect lattice, while in a real film grain boundaries are often much faster.", "definitions": "The migration barrier is the highest saddle of the lowest path found on which the guest can travel without end, over the defect's lowest form. The pair has to travel as a whole, so the vacancy must also get round the guest, or leave it and come back. A binding energy is positive where the two attract. The activation energies are the highest saddle over the lone guest on its site, with and without the cost of making the vacancy, and hold at low temperature while few guests are paired. But where a vacancy costs less than the binding energy, most guests on these sites are paired in equilibrium, so the one with equilibrium vacancies counts from the pair, and equals the migration barrier. Clusters aren't allowed for. A guest that prefers another sort of site has to pay that difference too. A removed host atom goes to a reservoir at either of two limits. Each is where the host meets that pure element (body-centred cubic Mo; face-centred cubic Al) or, if that comes first, where the other element's vacancies cost nothing. Each method has its own limits, which are named as in r²SCAN. These are outer bounds, which ignore antisites, the host's other compounds and any that the guest would form. A relaxation volume is by how much the defect would swell a free crystal, and directions are on the conventional cell's three axes.", "known_errors": "Against measurements, the main method's activation energies with equilibrium vacancies, taken at a pure element's chemical potential or midway between the two and not at these records' narrower limits, were 51% off on average (2.25 eV, and at worst 101% too high, for Mo in MoSi₂) for 10 cases in TiC, ZrC, NbC, NiAl, MoSi₂, TiSi₂, CoSi₂ and TiN, and 9 were too high. That misses our mark for the values. The other functionals erred alike. The cell's size and the search's limits explain a part. The rest, which wasn't tested, is probably that real samples are off stoichiometry, and diffuse by clusters of defects or along boundaries. So diffusion in a real film may be many decades faster. The barrier wasn't checked apart from the other terms. In tests, a final mesh 1.6 times as dense moved 9 barriers by 0.01 eV on average (0.4% of their size, and 0.03 eV at most), and 21 vacancies' formation energies by 0.03 eV on average (1.4% of their size, and 0.13 eV at most). Cells of twice the size moved 14 barriers by 0.09 eV on average (3.0% of their size, and 0.39 eV at most), and 12 vacancies' formation energies by 0.07 eV on average (2.3% of their size, and 0.29 eV at most). VASP in our DFT code's place moved 7 barriers by 0.01 eV on average (0.3% of their size, and 0.02 eV at most), and 4 vacancies' formation energies by 0.01 eV on average (0.3% of their size, and 0.02 eV at most). The search can miss a lower path or form. Of 53 routes that a test searched again, twice as hard and with other potentials, 4 ended with a saddle or a resting form over 0.1 eV lower, and 2 with one that much higher, by up to 23% of the barrier. Binding energies are less sure in proportion. The denser mesh moved 7 of them by 0.03 eV on average (9% of their size, and 0.06 eV at most), and the larger cells moved 10 by 0.04 eV (10%, and 0.14 eV at most).", "doubts": ["Some of these results are doubtful; see the notes after them."], "host": {"name": "Mo₃Al", "structure": "Cr₃Si type (A15)", "space_group": "Pm-3n (223)", "r²SCAN lattice constants, Å": [4.947, 4.947, 4.947], "r²SCAN bulk modulus, GPa": 235, "supercell": "128 sites, at least 13.99 Å from their images", "formation energy, eV per atom": {"r²SCAN": -0.26, "PBEsol": -0.24, "RPBE": -0.23, "optB86b-vdW": -0.23}, "r²SCAN mean Bader charges, e": {"Mo": -0.39, "Al": 1.18}, "r²SCAN chemical potentials, in eV from the pure elements'": {"Mo-rich": {"Mo": 0.0, "Al": -1.03}, "Al-rich": {"Mo": -0.34, "Al": 0.0}}}, "values": {"migration barrier, eV": {"r²SCAN": 4.08, "PBEsol": 4.09, "RPBE": 3.83, "optB86b-vdW": 3.94}, "vacancy's formation energy, eV": {"against pure Mo": {"r²SCAN": 3.36, "PBEsol": 3.35, "RPBE": 3.05, "optB86b-vdW": 3.2}, "Mo-rich": {"r²SCAN": 3.36, "PBEsol": 3.35, "RPBE": 3.05, "optB86b-vdW": 3.2}, "Al-rich": {"r²SCAN": 3.02, "PBEsol": 3.03, "RPBE": 2.74, "optB86b-vdW": 2.9}}, "activation energy with equilibrium vacancies, eV": {"Mo-rich": {"r²SCAN": 5.83, "PBEsol": 5.81, "RPBE": 5.33, "optB86b-vdW": 5.53}, "Al-rich": {"r²SCAN": 5.49, "PBEsol": 5.49, "RPBE": 5.03, "optB86b-vdW": 5.23}}, "binding energy of the lowest pair, eV": {"r²SCAN": 1.62, "PBEsol": 1.63, "RPBE": 1.55, "optB86b-vdW": 1.62}, "activation energy at a fixed concentration of vacancies, eV": {"r²SCAN": 2.47, "PBEsol": 2.46, "RPBE": 2.28, "optB86b-vdW": 2.32}, "r²SCAN binding energy of a pair 4.63 Å apart, partly with the quicker settings, eV": 0.1, "the path's highest hop that moves the guest": {"in which": "the guest moves 2.99 Å", "its top over the lowest pair, eV": {"r²SCAN": 2.62, "PBEsol": 2.57, "RPBE": 2.38, "optB86b-vdW": 2.46}}, "directions": "That barrier is for travel in all three dimensions.", "agreement": "r²SCAN, PBEsol, RPBE and optB86b-vdW put the migration barrier from 3.83 to 4.09 eV, a spread of 6% of r²SCAN's value."}, "rates": {"about": "Each is log₁₀ of a rate in s⁻¹, as ν exp(−E/kT) with that functional's energy. ν is 4.1 THz, the frequency in a sine-shaped well of the limiting hop's r²SCAN height, length and mass. That leaves out the entropy and the number of equivalent hops, which can add two or more decades, and an error of 0.1 eV is 0.75 decades at 400 °C.", "one pair's passages over the highest saddle": {"100 °C": {"r²SCAN": -42.5, "PBEsol": -42.7, "RPBE": -39.1, "optB86b-vdW": -40.7}, "400 °C": {"r²SCAN": -18.0, "PBEsol": -18.0, "RPBE": -16.1, "optB86b-vdW": -16.9}, "800 °C": {"r²SCAN": -6.6, "PBEsol": -6.6, "RPBE": -5.4, "optB86b-vdW": -5.9}}}, "the lowest form, in r²SCAN": {"form": "The guest is on a site of Mo, 0.37 Å from its centre. Empty site: Mo (2.1 Å from the guest).", "guest's nearest atoms' distances, Å": {"Al": [2.73, 2.73, 2.97, 2.97], "Mo": [2.84, 2.95, 2.95, 2.95, 2.95, 3.19, 3.2, 3.2, 3.2]}, "guest's Bader charge, e": -0.42, "guest's Bader volume, Å³": 22.3, "guest's moment, μB": 0.0, "relaxation volume, Å³": 0.9, "atoms around the guest (x y z from it, Å)": "Al -0.94 0.00 2.56; Al -0.94 0.00 -2.56; Mo 2.84 0.00 0.00; Mo -0.86 2.53 -1.25; Mo -0.86 2.53 1.25; Mo -0.86 -2.53 1.25; Mo -0.86 -2.53 -1.25; Al 1.62 2.49 0.00; Al 1.61 -2.49 0.00; Mo 1.60 1.24 -2.47; Mo 1.61 -1.24 2.47; Mo 1.61 -1.24 -2.47; Mo 1.60 1.24 2.47"}, "the highest saddle, in r²SCAN": {"on a hop in which": "an atom of Mo moves 3.24 Å", "that atom's nearest atoms' distances, Å": {"Mo": [2.38, 2.54], "Al": [2.43, 2.75], "Sn": [2.59]}, "guest's nearest atoms' distances, Å": {"Mo": [2.59, 2.72, 2.73, 2.76, 2.77, 2.8, 2.81, 2.82, 2.82, 2.88], "Al": [3.06]}, "guest's moment, μB": 0.0, "relaxation volume, Å³": 6.0, "atoms around the guest (x y z from it, Å)": "Mo -1.48 1.96 -0.83; Mo 2.47 -1.14 -0.01; Mo -0.08 -2.43 1.24; Mo -0.09 -2.44 -1.29; Mo 1.17 0.13 2.51; Mo -2.62 -0.97 -0.12; Mo 1.17 0.16 -2.55; Mo 2.46 1.39 0.02; Mo -1.36 0.13 2.48; Mo -0.03 2.64 1.15; Al -1.36 -0.01 -2.74"}, "path": {"about": "Energies here are r²SCAN's with the quicker settings, over form A, which is the lowest with the final ones. These hops can be repeated without end, and each round advances the guest by 2.47 Å along [0 1 0] on average.", "forms": {"A": {"energy, eV": 0.0, "form": "The guest is on a site of Mo, 0.37 Å from its centre. Empty site: Mo (2.1 Å from the guest)."}, "B": {"energy, eV": 0.51, "form": "The guest is on a site of Al, 0.2 Å from its centre. Empty or shared site: Mo (2.6 Å from the guest). An atom of Al (2.8 Å from the guest) stands on a site of Mo."}, "C": {"energy, eV": 0.55, "form": "The guest is on a site of Al, 0.15 Å from its centre. Empty or shared site: Mo (2.6 Å from the guest). An atom of Al (2.9 Å from the guest) stands on a site of Mo."}, "D": {"energy, eV": 1.86, "form": "The guest is on a site of Mo, 0.18 Å from its centre. Empty or shared site: Al (2.6 Å from the guest). An atom of Al (3.1 Å from the guest) stands on a site of Mo."}, "E": {"energy, eV": 1.11, "form": "The guest is on a site of Mo, 0.02 Å from its centre. Empty site: Mo (3.0 Å from the guest)."}}, "hops": [{"from": "B", "to": "C", "in which": "an atom of Mo moves 3.24 Å", "top, eV": 4.03}, {"from": "C", "to": "C", "in which": "an atom of Mo moves 2.39 Å", "top, eV": 2.14}, {"from": "C", "to": "B", "in which": "an atom of Mo moves 3.24 Å", "top, eV": 4.03}, {"from": "B", "to": "D", "in which": "the guest moves 2.4 Å", "top, eV": 2.08}, {"from": "D", "to": "E", "in which": "an atom of Al moves 2.86 Å", "top, eV": 2.92}, {"from": "E", "to": "E", "in which": "the guest moves 2.99 Å", "top, eV": 2.62}, {"from": "E", "to": "D", "in which": "an atom of Al moves 2.86 Å", "top, eV": 2.92}, {"from": "D", "to": "B", "in which": "the guest moves 2.4 Å", "top, eV": 2.08}]}, "notes_on_the_results": {"doubts": ["A host atom's hop limits the path, and atoms can take wrong sites well under its top. Cycles with two host atoms on wrong sites weren't tried, so the barrier is an upper bound."]}, "run_times": ["r²SCAN relaxation of the perfect supercell, in our DFT code (128 atoms): 73 s on 16 vCPUs (AMD EPYC).", "r²SCAN single points at the full cutoff, on the fine mesh with a search for lower electronic states, and on the coarse mesh, in our DFT code, 7 runs (127 to 128 atoms): 38 to 51 s each on one H100.", "single points in PBEsol, RPBE, optB86b-vdW, in our DFT code, 4 runs (127 to 128 atoms): 11 to 31 s each on one H100.", "relaxations of a reference crystal or molecule in each functional, in our DFT code, 8 runs (1 to 8 atoms): 5 to 54 s each on 8 vCPUs (AMD EPYC).", "a search for forms and paths with the learned potential PET-MAD-S 1.6, which only proposes structures (127 atoms): 1,511 s on 8 vCPUs (AMD EPYC).", "a stretch of the search for the lowest path, which is many r²SCAN relaxations and elastic bands, in our DFT code, 2 runs (127 atoms): 216 to 224 s each on one H100.", "a search for forms and paths with the learned potential PET-OMat-S 1.0, which only proposes structures (127 atoms): 1,173 s on 8 vCPUs (AMD EPYC).", "a search for single sites' forms with the learned potential PET-MAD-S 1.6, which only proposes structures, 2 runs (127 to 128 atoms): 81 to 300 s each on 4 vCPUs (AMD EPYC).", "r²SCAN relaxations of one site, in our DFT code, 2 runs (127 to 128 atoms): 142 to 239 s each on 8 vCPUs (AMD EPYC, AMD EPYC 9755)."]}